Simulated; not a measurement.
{"formula": "Sc4Ni2PdCu", "space_group": "R-3m", "property": "orbital make-up of the electronic states", "method": {"name": "r²SCAN, with Löwdin's projections of the states", "program": "our DFT code", "known_error": "In our tests on 61 crystals, our DFT code and VASP agreed within 0.05 eV on a centre and 1 point on a share nine times in ten, but another choice of orbitals often changes a share by 10 to 60% of itself, and typically moves a centre by 0.1 eV, or by 0.3 for an early metal's d and 0.7 for a metal's p."}, "notes": ["Our DFT code projects the states on free atoms' orbitals, made orthogonal by Löwdin's method, and our own script averages over energy, so counts and shares are approximate.", "A shell's centre is the mean energy of the middle 80% of its filled states, over all its element's atoms, and its marks are the means around their 10% and 90% points. Its count includes its share of the bonds, so a formally empty shell has one too.", "Energies are from the Fermi level, and states are counted down to −12 eV, or −17 for Sc 3d. A shell may have gaps between its marks, so its centre is a mean and needn't be a level. Weight in a distant band can pull a mark far out, and the centre too.", "Densities of states are of both spins, and are converged to about 5%, except beside narrow peaks and in dips. Those at the Fermi level are averaged over about 0.1 eV, so beside a steep edge they take in its tail.", "The rest of the states lies in shells that aren't named, such as most elements' outer s, or in no orbital, as between the atoms. Most metals' empty p shells aren't projected on, so their neighbours' counts and shares take in part of that weight.", "The d shell of Sc is wide enough to take in part of the neighbours' states, so its weight in the filled states and at the Fermi level can be too high."], "values": {"filled_shells": {"Sc 3d": {"electrons_per_atom": 1.9, "centre_eV": -2.18, "lower_mark_eV": -4.2, "upper_mark_eV": -0.3}, "Ni 3d": {"electrons_per_atom": 8.9, "centre_eV": -1.99, "lower_mark_eV": -2.7, "upper_mark_eV": -1.3}, "Pd 4d": {"electrons_per_atom": 9.3, "centre_eV": -3.98, "lower_mark_eV": -4.5, "upper_mark_eV": -2.7}, "Cu 3d": {"electrons_per_atom": 9.7, "centre_eV": -3.51, "lower_mark_eV": -3.8, "upper_mark_eV": -2.7}}, "states_at_the_fermi_level_per_eV_per_atom": 0.6, "mean_states_per_eV_per_atom_in_ranges_from_the_fermi_level": {"−1.5 to 0 eV": 0.57, "−0.3 to 0 eV": 0.6, "0 to 0.3 eV": 0.7, "0 to 1.5 eV": 0.95}, "shares_at_the_fermi_level_percent": {"Sc 3d": 48, "Ni 3d": 17, "Pd 4d": 4, "Cu 3d": 2, "the rest": 30}, "states_at_the_fermi_level_per_eV_per_atom_of_its_element": {"Sc 3d": 0.58, "Ni 3d": 0.4, "Pd 4d": 0.17, "Cu 3d": 0.091}}, "structure": {"cell": {"a": 4.536, "c": 22.249}, "sites": [["Sc", "6c", 0, 0, 0.1264], ["Sc", "6c", 0, 0, 0.3764], ["Ni", "6c", 0, 0, 0.2508], ["Pd", "3a", 0, 0, 0], ["Cu", "3b", 0, 0, 0.5]], "relaxed_in": "r²SCAN", "starting_structure": "a calculated one from the Alexandria database"}, "ground_state": {"method": "r²SCAN", "program": "our DFT code", "energy_above_hull_meV_per_atom": 9, "magnetic_order": "none"}, "notes_on_the_results": {"notes": ["Within 1.5 eV of the Fermi level the density of states, per eV and atom and averaged over about 0.1 eV, is highest (1.76) at +1.10 eV. It stays above half of that from +0.63 to +1.28 eV. Within 1.5 eV of the Fermi level it is lowest (0.39) at −1.10 eV."]}, "run_times": {"this_property": ["Our DFT code, r²SCAN single point with density of states (8 atoms, 9×9×9 k-mesh, 17×17×17 k-mesh for the density of states): 25 s on 16 vCPUs (AMD EPYC)."]}}